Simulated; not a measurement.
{"formula": "HgCd2O3", "space_group": "R-3m", "property": "large polarons", "method": {"name": "r²SCAN, by Fröhlich's model and Feynman's solution of it, from the band masses, the Born charges and the vibrations at Γ", "program": "dft", "known_error": "In our tests on six simple semiconductors and halides, the electrons' coupling lay within 20% of the value that follows from measurements in five (listed by Devreese, arXiv:cond-mat/0004497) and was half of it in CuCl (whose measured phonon we took from memory), and holes, edges of d or f bands and compounds of Pb, Bi or Po weren't tested."}, "notes": ["Spin–orbit coupling is left out. Where the edge is made of the p, d or f levels of Hg, it can change a mass severalfold, and the other values change with the mass.", "Masses are in electron masses, at the polar phonons' energy from each band edge, and α is the Fröhlich coupling. The model leaves out short-range forces, which can trap a carrier whatever its α.", "Here k is in the reciprocal vectors of the cell that is given.", "The remaining notes are on the crystal's structure and ground state.", "The gap of an oxide of Zn, Cd, In or tetravalent Sn in r²SCAN is often half the real one."], "caution": "Some of these results are doubtful; see the notes after them.", "values": {"electron_frohlich_coupling": 0.691, "electron_polaron_binding_meV": 34, "electron_polaron_mass_m_e": 0.22, "hole_frohlich_coupling": null, "hole_polaron_binding_meV": null, "hole_polaron_mass_m_e": null, "mean_longitudinal_polar_phonon_meV": 49}, "structure": {"cell": {"a": 3.42, "c": 26.828}, "sites": [["Hg", "3a", 0, 0, 0], ["Cd", "6c", 0, 0, 0.216], ["O", "3b", 0, 0, 0.5], ["O", "6c", 0, 0, 0.0736]], "relaxed_in": "r²SCAN", "starting_structure": "a calculated one from the Alexandria database"}, "ground_state": {"method": "r²SCAN", "program": "dft", "energy_above_hull_meV_per_atom": 7, "magnetic_order": "none"}, "notes_on_the_results": {"notes": ["ε∞ is 5.72 and ε₀ is 12.1, and 1/ε∞ − 1/ε₀, as a mean over directions, is 0.0923. The longitudinal polar modes that screen most lie between 30 and 84 meV.", "Electrons, at Γ: the conductivity mass is 0.19, and α uses ⟨√m⟩² = 0.19. Summed over the polar modes, α is 0.69, and with a mean phonon of 49 meV the length √(ħ/2mω) is 20.0 Å. The polaron is bound by 33.9 meV, and its mass is 0.22.", "Holes, at the zone-boundary point k = (0, 0, 1.5): the conductivity mass is 1.4, and α uses ⟨√m⟩² = 1.4, over 2 bands. Summed over the polar modes, α is 1.85, and with a mean phonon of 49 meV the length √(ħ/2mω) is 7.4 Å. The polaron is bound by 92.6 meV, and its mass is 2.0. The bands' mixing, which is left out, would make the polaron heavier. By direction and band, the masses run from about 0.48 to 5.2 or more, so one mass stands for them only roughly. None of these numbers for the holes counts as a value, since in r²SCAN another valley, or a flat stretch of the band, lies within 0.05 eV of their edge, and the model leaves that out.", "With so narrow a calculated gap, ε∞ and a light band's mass can be far off, and the polarons' values with them."]}, "run_times": {"this_property": ["r²SCAN DFPT Γ-point phonons, permittivity and Born charges with their ground state (6 atoms, 512 k-points, 2,048-point k-mesh for the field's response in a reduced basis): 15 min on 16 vCPUs (Intel Xeon).", "r²SCAN single point with band energies, 4 runs (6 atoms, 338 k-points): from 6 s (bands at 56 k-points) to 15 s (bands at 18 k-points) on 4 vCPUs (Intel Xeon), summing to 38 s.", "Together these used 4.0 vCPU-hours."]}}